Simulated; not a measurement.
{"material": "amorphous Ta₃₇La₃₆Hf₂₇ oxide", "nominal_atomic_percent": {"Hf": 8.99, "La": 11.98, "O": 66.72, "Ta": 12.31}, "how_its_cells_were_made": "The learned potential PET-MAD-S 1.6 cooled 6 melts of about 99 atoms (starting temperature 4400 to 4500 K) at 97 to 99 K/ps, with its pressure corrected to DFT's, to 45% of their starting temperature, and then to 300 K in a few ps. VASP, in r²SCAN+rVV10 without spin, then relaxed each glass's atoms and volume at 0 K. Springs kept the hot anions from pairing. So fast a quench leaves more disorder than a real glass has, and the composition may really crystallise or unmix.", "cell": "Number 1 of 6. One cell's values scatter about the glass's.", "atoms_in_the_cell": {"Hf": 9, "La": 12, "O": 66, "Ta": 12}, "structure": {"method": "A learned potential's quench, last relaxed in r²SCAN+rVV10 by our DFT code.", "cubic_cell_side_angstrom": 11.239, "positions_angstrom": {"Hf": [[0.84, 4.77, 9.08], [9.48, 3.59, 7.65], [5.91, 10.95, 5.41], [5.34, 2.74, 1.05], [5.32, 10.32, 10.76], [4.01, 11.19, 2.41], [7.88, 7.44, 3.08], [5.35, 2.65, 6.02], [1.09, 8.32, 8.33]], "La": [[8.11, 0.4, 8.78], [1.99, 9.57, 5.3], [2.12, 3.39, 0.83], [7.74, 0.33, 1.85], [1.66, 10.64, 10.56], [8.75, 4.94, 10.88], [8.14, 3.94, 3.69], [4.55, 4.97, 9.22], [2.31, 7.23, 0.19], [9.49, 9.04, 10.96], [9.19, 8.9, 6.19], [11.18, 0.96, 2.96]], "O": [[10.21, 5.04, 3.29], [1.49, 5.47, 1.67], [8.44, 9.12, 8.67], [9.65, 2.34, 1.34], [5.42, 0.69, 0.98], [2.45, 5.06, 7.74], [5.7, 10.74, 3.35], [6.76, 5.85, 8.53], [9.06, 0.76, 3.91], [6.44, 4.17, 5.41], [8.57, 5.12, 6.75], [0.77, 7.35, 3.41], [7.55, 6.22, 4.59], [4.59, 9.45, 5.59], [9.98, 5.08, 8.94], [6.86, 1.61, 4.98], [1.63, 5.39, 5.07], [5.29, 0.74, 7.15], [5.21, 3.14, 7.96], [2.55, 8.65, 9.67], [4.56, 4.61, 1.84], [3.71, 10.03, 0.76], [0.66, 6.74, 9.44], [7.17, 7.7, 6.88], [0.8, 1.28, 0.71], [6.31, 4.43, 11.14], [2.45, 4.97, 10.38], [5.79, 7.46, 2.36], [9.85, 10.32, 1.9], [3.46, 9.24, 3.21], [7.97, 7.14, 10.46], [7.96, 2.21, 7.31], [11.2, 9.5, 9.42], [10.25, 0.66, 6.82], [0.31, 1.13, 9.32], [0.65, 8.82, 0.99], [5.65, 8.82, 9.36], [9.57, 2.98, 5.46], [0.22, 3.25, 7.69], [7.58, 5.66, 1.88], [7.76, 10.82, 6.33], [2.56, 7.61, 6.78], [9.42, 7.65, 1.66], [9.1, 2.7, 9.62], [4.22, 2.67, 10.47], [4.3, 1.16, 4.88], [9.36, 0.28, 10.77], [1.44, 1.65, 5.56], [7.13, 9.89, 0.3], [0.14, 3.67, 10.71], [4.73, 6.69, 11.08], [0.11, 8.53, 6.56], [7.0, 2.65, 2.05], [4.9, 5.75, 6.86], [6.11, 0.75, 9.75], [3.81, 2.15, 2.33], [3.74, 11.15, 9.59], [4.12, 6.85, 4.6], [1.43, 3.29, 3.26], [0.21, 10.04, 3.93], [3.67, 3.61, 5.28], [2.7, 1.89, 8.1], [6.86, 8.81, 4.3], [2.27, 0.47, 3.38], [9.46, 8.24, 4.04], [1.59, 10.7, 7.43]], "Ta": [[2.73, 2.25, 4.3], [0.96, 1.22, 7.51], [0.74, 5.44, 3.39], [8.76, 1.29, 5.7], [6.88, 5.79, 6.43], [4.94, 8.39, 3.97], [10.8, 8.75, 2.65], [10.41, 1.89, 10.91], [7.09, 7.79, 8.89], [4.46, 1.48, 8.83], [5.73, 5.85, 1.15], [3.09, 5.94, 6.18]]}}, "density": {"method": "The volume that VASP's r²SCAN+rVV10 gave after the learned potential's quench.", "known_error": "It was 4% from the measured density (root mean square) in 45 oxide glasses and dense films.", "g_per_cm3": 7.6}, "thermal_conductivity": {"method": "Calculated by the harmonic theory of Allen and Feldman, in r²SCAN+rVV10 without spin, by our plane-wave PAW DFT code. That relaxed the cell's atoms again at its volume, to 0.003 eV/Å, and found its force constants by perturbation theory, at 500 eV and Γ. They were interpolated to 4×4×4 wavevectors, with the long-ranged forces of the Born charges. A mode's diffusivity sums its couplings to the others by the heat flux, and we gave that sum's delta function a Gaussian's standard deviation of 1 meV, which is four spacings of the lower half of the modes. The modes have Bose–Einstein statistics, and the structure is frozen at every temperature. Anharmonicity, the long free paths of sound waves, any electrons' heat and a film's interfaces are left out.", "known_error": "It usually reads low, and it failed its check on films. For about 55 bulk oxide glasses at room temperature, it gave a median 0.8 of the measured value, and 0.65 to 1.1 for eight in ten. About a quarter of those were measured as diffusivities, which we multiplied by our own heat capacities. For 19 oxide and nitride films the median was 0.8 too, but that range was 0.5 to 1.6, and it predicted the changes between one laboratory's films no better than assuming none. In–Zn and In–Ga–Zn oxides read 0.45 to 0.75, and no oxide of Hf or Zr could be checked. Other temperatures are nearly unchecked, and the cold values can be much lower still, as Si₃N₄'s was at 100 K.", "at_300_k_w_per_m_k": 0.731, "along_x_y_and_z_at_300_k_w_per_m_k": [0.734, 0.702, 0.758], "by_temperature_w_per_m_k": {"100 K": 0.388, "150 K": 0.518, "200 K": 0.614, "250 K": 0.683, "300 K": 0.731, "400 K": 0.791, "500 K": 0.824, "600 K": 0.844}}, "dielectric_response": {"method": "Perturbation theory in r²SCAN+rVV10 by our DFT code, on a shifted 2×2×2 mesh, with the ions' part from the harmonic modes at Γ. One soft mode can dominate that part in a cell.", "known_error": "These weren't themselves checked against measurements. In 356 oxide cells both constants were a median 2% above those of a method in VASP, whose static constant erred by about 25% against measured oxides. That one was 1.6 to 1.8 times too high for five of nine films with much La or Zr, and only 0.4 to 0.6 of the four highest measured constants, those of Nb₂O₅, SrTa₂O₆, LaLuO₃ and a bismuth borate.", "electronic_dielectric_constant": 4.22, "static_dielectric_constant": 25.1, "mean_born_charges_e": {"Hf": 4.84, "La": 4.28, "O": -2.52, "Ta": 5.97}}, "run_times": ["r²SCAN+rVV10 relaxation, perturbation theory with a field and Allen–Feldman sums in our DFT code (99 atoms): 586 s on 16 vCPUs (AMD EPYC)."]}